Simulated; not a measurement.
{"formula": "MgNbIrZn", "space_group": "F-43m", "property": "refractive index and optical absorption", "method": {"name": "r²SCAN by independent particles, moved to HSE06's gap, without excitons, local fields, phonons or spin–orbit coupling", "program": "dft", "known_error": "In our tests on 54 crystals with direct gaps over 1.2 eV, it missed the refractive index measured below the gap by 3% on average, while Abbe numbers were about a quarter too high, and absorption near the edge was often only half the measured."}, "notes": ["The onsets share the error of HSE06's gap. In our tests on nine compounds of Pd, Pt or Ir without moments, none an oxide, fluoride or chloride, HSE06 missed the measured gap by 0.3 eV on average, either way.", "The remaining notes are on the crystal's structure and ground state.", "In an intermetallic compound, boride, carbide or silicide of a transition metal, the gap in r²SCAN can be too wide as well as too narrow."], "caution": "Some of these results are doubtful; see the notes after them.", "values": {"refractive_index_at_long_wavelengths": 5.52, "electronic_permittivity": 30.5, "refractive_index_at_589_nm": 5.38, "abbe_number": null, "onset_of_direct_absorption_at_1_per_μm_eV": 1.0, "onset_above_band_gap_eV": 0.6, "onset_of_direct_absorption_at_10_per_μm_eV": 1.17, "direct_absorption_at_589_nm_per_μm": 79, "efficiency_of_an_ideal_solar_cell_0.5_μm_thick_by_direct_absorption_percent": 6.8}, "structure": {"cell": {"a": 6.298}, "sites": [["Mg", "4a", 0, 0, 0], ["Nb", "4b", 0.5, 0.5, 0.5], ["Ir", "4c", 0.25, 0.25, 0.25], ["Zn", "4d", 0.75, 0.75, 0.75]], "relaxed_in": "r²SCAN", "starting_structure": "a calculated one from the Open Quantum Materials Database"}, "ground_state": {"method": "r²SCAN", "program": "dft", "energy_above_hull_meV_per_atom": 50, "magnetic_order": "none"}, "notes_on_the_results": {"notes": ["Every transition is moved up by 0.23 eV, which makes the least direct gap 1.00 eV, as in HSE06. The band gap in HSE06 is 0.41 eV, and without phonons nothing is absorbed between the two.", "The transition across r²SCAN's least direct gap, at X, is allowed: its Kane energy 2|p|²/m is 1.52 eV, as a mean over polarisations. That is summed over the 2 transitions within about 0.03 eV of the lowest.", "Up to 8 eV, the mean ε₂, smoothed by 0.1 eV, has peaks of 53 at 1.8 eV, 15 at 4.7 eV and 11 at 6.9 eV.", "Light of 589 nm lies above the direct gap, so the index there is the real part of a complex one, which we haven't tested and which can change fast with the wavelength. The index doesn't rise from 656 nm to 486, where it is 5.73 and 3.34, so it has no Abbe number.", "Sunlight (AM1.5G) offers 66.9 mA/cm² above the band gap of 0.41 eV, of which a film 500 nm thick on a mirror, with no reflection at its front, absorbs 47.9 by direct transitions. With only the radiative loss of a perfect absorber with that gap, a film's efficiency would be 6.8%. With so indirect a gap a real film also absorbs with a phonon's help, as silicon does, and could be far more efficient."]}, "run_times": {"this_property": ["HSE06 single point (4 atoms, 6×6×6 k-mesh): 7 s on 16 vCPUs (AMD EPYC).", "HSE06 single point with band energies (4 atoms, 6×6×6 k-mesh, bands at 3 k-points): 13 s on 16 vCPUs (AMD EPYC).", "r²SCAN single point with independent-particle optics (4 atoms, 8×8×8 k-mesh, 50 bands, k·p interpolation between the k-points): 19 s on 4 vCPUs (AMD EPYC).", "r²SCAN single point with independent-particle optics (4 atoms, 8×8×8 k-mesh, 1 k-point for the optics, 17 empty bands): 8 s on 4 vCPUs (AMD EPYC).", "Together these used 7.1 vCPU-minutes."]}}